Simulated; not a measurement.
{"formula": "La6InBi2Te3", "space_group": "C2/m", "property": "orbital make-up of the electronic states", "method": {"name": "r²SCAN+rVV10, with Löwdin's projections of the states", "program": "our DFT code", "known_error": "In our tests on 61 crystals, our DFT code and VASP agreed within 0.05 eV on a centre and 1 point on a share nine times in ten, but another choice of orbitals often changes a share by 10 to 60% of itself, and typically moves a centre by 0.1 eV, or by 0.3 for an early metal's d and 0.7 for a metal's p."}, "notes": ["Our DFT code projects the states on free atoms' orbitals, made orthogonal by Löwdin's method, and our own script averages over energy, so counts and shares are approximate.", "A shell's centre is the mean energy of the middle 80% of its filled states, over all its element's atoms, and its marks are the means around their 10% and 90% points. Its count includes its share of the bonds, so a formally empty shell has one too.", "Energies are from the Fermi level, and states are counted down to −12 eV, or −17 for La 5d, In 5s, In 5p, Bi 6s, Bi 6p, Te 5s and Te 5p. A shell may have gaps between its marks, so its centre is a mean and needn't be a level. Weight in a distant band can pull a mark far out, and the centre too.", "Densities of states are of both spins, and are converged to about 5%, except beside narrow peaks and in dips. Those at the Fermi level are averaged over about 0.1 eV, so beside a steep edge they take in its tail.", "The rest of the states lies in shells that aren't named, such as most elements' outer s, or in no orbital, as between the atoms. Most metals' empty p shells aren't projected on, so their neighbours' counts and shares take in part of that weight.", "The d shell of La is wide enough to take in part of the neighbours' states, so its weight in the filled states and at the Fermi level can be too high.", "The f shell of La is empty in the free atom, so its count is mixed in from other states, and its weight in the filled states and at the Fermi level depends much on the projection.", "These states are calculated without spin–orbit coupling, which would split Bi 6p, In 5p and Te 5p."], "values": {"filled_shells": {"La 5d": {"electrons_per_atom": 2.1, "centre_eV": -2.42, "lower_mark_eV": null, "upper_mark_eV": -0.4}, "La 4f": {"electrons_per_atom": 0.1, "centre_eV": -1.86, "lower_mark_eV": -4.3, "upper_mark_eV": -0.2}, "In 5s": {"electrons_per_atom": 1.2, "centre_eV": -4.96, "lower_mark_eV": -5.4, "upper_mark_eV": -3.7}, "In 5p": {"electrons_per_atom": 2.3, "centre_eV": -0.71, "lower_mark_eV": -2.1, "upper_mark_eV": -0.3}, "Bi 6s": {"electrons_per_atom": 1.6, "centre_eV": -10.76, "lower_mark_eV": -10.9, "upper_mark_eV": -10.7}, "Bi 6p": {"electrons_per_atom": 3.7, "centre_eV": -2.21, "lower_mark_eV": -3.1, "upper_mark_eV": -1.7}, "Te 5s": {"electrons_per_atom": 1.6, "centre_eV": -11.97, "lower_mark_eV": -12.1, "upper_mark_eV": -11.8}, "Te 5p": {"electrons_per_atom": 4.4, "centre_eV": -3.73, "lower_mark_eV": -4.4, "upper_mark_eV": -2.8}}, "states_at_the_fermi_level_per_eV_per_atom": 0.37, "mean_states_per_eV_per_atom_in_ranges_from_the_fermi_level": {"−1.5 to 0 eV": 0.4, "−0.3 to 0 eV": 0.34, "0 to 0.3 eV": 0.46, "0 to 1.5 eV": 1.32}, "shares_at_the_fermi_level_percent": {"La 5d": 66, "In 5p": 12, "La 4f": 11, "Te 5p": 4, "Bi 6p": 3, "the rest": 4}, "states_at_the_fermi_level_per_eV_per_atom_of_its_element": {"La 5d": 0.48, "La 4f": 0.079, "In 5s": 0.002, "In 5p": 0.51, "Bi 6s": 0.001, "Bi 6p": 0.074, "Te 5s": 0.003, "Te 5p": 0.053}}, "structure": {"cell": {"a": 20.163, "b": 4.602, "c": 9.303, "beta": 102.91}, "sites": [["La", "4i", 0.1632, 0, 0.0835], ["La", "4i", 0.1672, 0, 0.5817], ["La", "4i", 0.5, 0, 0.245], ["In", "2a", 0, 0, 0], ["Bi", "4i", 0.3329, 0, 0.665], ["Te", "2c", 0, 0, 0.5], ["Te", "4i", 0.3313, 0, 0.1666]], "relaxed_in": "r²SCAN+rVV10", "starting_structure": "a calculated one from the Alexandria database"}, "ground_state": {"method": "r²SCAN+rVV10", "program": "our DFT code", "energy_above_hull_meV_per_atom": 31, "magnetic_order": "none"}, "notes_on_the_results": {"notes": ["Part of La 5d lies far down, among the s bands, which pull its lower mark down to −7.3 eV, so that isn't given as a value.", "Within 1.5 eV of the Fermi level the density of states, per eV and atom and averaged over about 0.1 eV, is highest (7.71) at the upper end of that range. Within 1.5 eV of the Fermi level it is lowest (0.014) at −1.25 eV."]}, "run_times": {"this_property": ["Our DFT code, r²SCAN+rVV10 single point with density of states (12 atoms, 256 k-points, 1,800-point k-mesh for the density of states): 2.5 min on 16 vCPUs (AMD EPYC)."]}}